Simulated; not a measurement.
{"formula": "ScMgAu2Ga2", "space_group": "P-3m1", "property": "Mössbauer parameters", "of": {"nucleus": "197Au"}, "method": {"name": "r²SCAN", "program": "dft", "known_error": "Those of linear gold(I) were 11 to 38% too small, and those of square-planar gold(III) up to 1.9 mm/s off, most of all where the measured one is near zero."}, "notes": ["Spin–orbit coupling is left out, which can move the gradients at and beside Au. In our tests it moved some heavy elements' by next to nothing, and Bi's in Bi₂Se₃ by over half.", "The line was fitted to shifts from −1.47 to +2.45 mm/s, so one outside that range may be further off."], "structure": {"cell": {"a": 4.435, "c": 6.315}, "sites": [["Sc", "1a", 0, 0, 0], ["Mg", "1b", 0, 0, 0.5], ["Au", "2d", "1/3", "2/3", 0.2433], ["Ga", "2d", "1/3", "2/3", 0.7594]], "relaxed_in": "r²SCAN", "starting_structure": "a calculated one from the Alexandria database"}, "values": {"sites": {"Au": {"isomer_shift_mm_per_s": null, "quadrupole_splitting_mm_per_s": 3.4, "Vzz_1e21_V_per_m2": 32.1, "asymmetry": 0, "Vzz_axis": "along c"}}}, "ground_state": {"method": "r²SCAN", "program": "dft", "energy_above_hull_meV_per_atom": 2, "magnetic_order": "none"}, "notes_on_the_results": {"notes": ["The parameters are for atoms at rest. Velocities are for the γ ray of 77.3 keV. The splitting has the sign of eQVzz, for the ground level's tabulated quadrupole moment Q of +547 mb (Stone, IAEA, INDC(NDS)-0833, 2021).", "At Au the isomer shift comes out as +4.45 mm/s.", "By Löwdin's projections in the DFT code, Au's d orbitals hold 9.59 electrons, and dxy + dx²−y² − (dxz + dyz)/2 − dz² is −0.06, with z along the axis of Vzz. These counts move charge from anions to cations, so they compare only between sites with like neighbours, and to about 0.03 electron. A positive imbalance makes Vzz more positive, but uneven p orbitals, which aren't counted, often outweigh it.", "The isomer shift is against a source in Pt, from the density at the nucleus by a straight line that is fitted to the measured shifts of 12 sites. It misses those by nearly a fifth of their range, so the shift isn't given as a value."]}, "run_times": {"this_property": ["r²SCAN single point with electric field gradients (6 atoms, 4,500 k-points): 52 s on 4 vCPUs (Intel Xeon).", "r²SCAN single point with electric field gradients on a coarser k-mesh as a check (6 atoms, 1,960 k-points): 36 s on 4 vCPUs (Intel Xeon).", "r²SCAN single point (6 atoms, 972 k-points): 18 s on 4 vCPUs (AMD EPYC).", "Together these used 7.1 vCPU-minutes."]}}